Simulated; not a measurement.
{"material": "amorphous Y₀.₆Mg₀.₄O₁.₃ on 4H-SiC", "family": "amorphous insulators on GaN and silicon carbide", "design": {"channel": "4H-SiC", "host": "Y", "guest": "Mg", "share": 0.4, "nitrogen": 0}, "what": "one cell of amorphous Y₀.₆Mg₀.₄O₁.₃", "formula": "Mg19Y28O61", "method": "Quenched from the melt with the learned potential PET-MAD, which also gave the vibrations, and relaxed with its cell in r²SCAN (our DFT code). The gap with vibrations is from one snapshot, so its difference from the gap at rest is noisy. A gap is at Γ. It passes over one filled level for every 20 anions, and up to as many empty ones that are spread over fewer than ten atoms. The optical permittivity is from r²SCAN in VASP.", "check_against_measurements": {"summary": "Barriers for holes were compared with 18 photoemission values from three groups, mostly of simple oxides on GaN. A change of insulator within one group's values was 0.63 eV off, against 1.03 eV for predicting no change, but among the metal oxides alone it was hardly better than predicting no change. Barriers for electrons failed the same check (1.6 eV off, no better than no change), and oxynitrides, the interface's own dipole and the other properties are unchecked.", "properties": {"barrier for holes": {"bar": "missed, with an error in a change of 0.63 eV, where 0.5 was allowed and predicting no change gives 1.03", "least_change_taken_as_resolved": "0.65 eV"}}, "failed": {"barrier for electrons": "an error in a change of 1.63 eV, against a bar of 0.50 and 1.60 for predicting no change"}}, "known_limit": "Against 12 measured cases on GaN and SiC, ten of this method's conduction edges were within about 0.8 eV, as often high as low. MgO's was about 3 eV too low, and that of an oxide of Al and Ti 1.5 eV too high. So a change in the barrier for electrons between insulators was no better than predicting none.", "caveats": ["By our own rule, a cell is partly crystallised if its cations' strongest Bragg peak is over half a perfect crystal's. Glassy ones have 0.15 to 0.4 of it, and some lie between.", "The hybrid's gaps of these glasses can miss those of real films by about 2 eV either way. Silica's is 9.9 eV against a measured 8.9 (Afanas'ev and Stesmans, 2000), and MgO's barriers on GaN are 2.3 eV for holes and 0.1 for electrons, against a measured 1.2 and 2.8 (Supardan and colleagues, 2019)."], "quench_ps": 14.1, "partly_crystallised": false, "density_g_cm3": 4.298, "optical_permittivity_zz": 3.479, "gap_ev": {"r2scan": 3.534, "hse06": 4.544, "dielectric_dependent_pbe0": 5.6, "dielectric_dependent_pbe0_with_vibrations": 5.356}, "cations": {"Mg": {"anions_around": 4.632, "median_bond_angstrom": 2.022}, "Y": {"anions_around": 5.964, "median_bond_angstrom": 2.274}}, "largest_force_left_ev_angstrom": 0.034, "structure_from_learned_potential": {"lattice_angstrom": [[11.509, 0.0, 0.0], [0.0, 11.509, 0.0], [0.0, 0.0, 11.509]], "sites_fractional": [["Mg", 0.2702, 0.8839, 0.1625], ["O", 0.7969, 0.286, 0.8574], ["O", 0.9578, 0.375, 0.6052], ["Mg", 0.2019, 0.1586, 0.8952], ["Y", 0.7136, 0.0973, 0.2413], ["O", 0.5998, 0.6411, 0.6043], ["O", 0.0798, 0.0951, 0.9979], ["Y", 0.5776, 0.8413, 0.2405], ["O", 0.304, 0.7634, 0.7509], ["O", 0.6522, 0.7866, 0.4134], ["O", 0.3348, 0.189, 0.3831], ["O", 0.5246, 0.505, 0.7991], ["O", 0.8577, 0.8424, 0.9983], ["O", 0.8898, 0.3982, 0.3437], ["Y", 0.7683, 0.7732, 0.5778], ["Mg", 0.4373, 0.0852, 0.2683], ["Y", 0.8885, 0.6477, 0.8386], ["O", 0.2572, 0.7692, 0.2927], ["Mg", 0.3472, 0.8306, 0.4368], ["Y", 0.6714, 0.4193, 0.9024], ["O", 0.585, 0.1556, 0.3736], ["Mg", 0.7566, 0.5084, 0.3514], ["Y", 0.9825, 0.5427, 0.2312], ["Y", 0.8327, 0.2761, 0.5004], ["Y", 0.9295, 0.9243, 0.1649], ["Y", 0.4905, 0.3243, 0.3556], ["O", 0.1667, 0.5212, 0.6086], ["Y", 0.3984, 0.6827, 0.9107], ["O", 0.3524, 0.0754, 0.8695], ["O", 0.7515, 0.5795, 0.9731], ["O", 0.2042, 0.9198, 0.4979], ["O", 0.5047, 0.6571, 0.2593], ["Mg", 0.3392, 0.2351, 0.5661], ["Mg", 0.0239, 0.1171, 0.7109], ["O", 0.6142, 0.4603, 0.4195], ["Y", 0.4767, 0.1156, 0.013], ["O", 0.3264, 0.4411, 0.2874], ["O", 0.4354, 0.8793, 0.582], ["O", 0.6125, 0.0469, 0.8664], ["Y", 0.3341, 0.6138, 0.1904], ["Mg", 0.4528, 0.7313, 0.6499], ["O", 0.7577, 0.6032, 0.215], ["Mg", 0.1345, 0.0631, 0.1502], ["Mg", 0.8557, 0.0123, 0.4869], ["Y", 0.9269, 0.2017, 0.9706], ["Y", 0.0854, 0.8076, 0.3846], ["O", 0.0618, 0.2537, 0.8265], ["Mg", 0.8105, 0.7564, 0.3376], ["O", 0.7614, 0.9137, 0.2514], ["O", 0.4581, 0.5405, 0.0399], ["Y", 0.1434, 0.3518, 0.69], ["Y", 0.5459, 0.0072, 0.5087], ["Mg", 0.7929, 0.7077, 0.0855], ["O", 0.8536, 0.1434, 0.3687], ["Y", 0.9784, 0.549, 0.532], ["O", 0.1333, 0.571, 0.114], ["O", 0.3878, 0.6651, 0.4925], ["O", 0.4107, 0.3869, 0.5254], ["O", 0.7569, 0.5051, 0.7478], ["O", 0.9753, 0.3667, 0.0986], ["O", 0.5343, 0.7647, 0.8177], ["O", 0.2524, 0.5433, 0.875], ["O", 0.906, 0.8531, 0.4583], ["O", 0.3226, 0.2992, 0.7468], ["O", 0.4331, 0.1089, 0.6266], ["O", 0.4494, 0.9369, 0.3483], ["O", 0.0941, 0.5908, 0.3839], ["O", 0.9497, 0.739, 0.226], ["O", 0.309, 0.7547, 0.0566], ["O", 0.7602, 0.767, 0.7705], ["Y", 0.5834, 0.4436, 0.6151], ["O", 0.1652, 0.1986, 0.5785], ["Y", 0.3846, 0.4035, 0.899], ["Y", 0.1511, 0.6529, 0.7484], ["Y", 0.3053, 0.9588, 0.6977], ["O", 0.0717, 0.9741, 0.2915], ["O", 0.5266, 0.2752, 0.9069], ["Y", 0.7444, 0.1195, 0.738], ["Y", 0.2741, 0.2796, 0.194], ["O", 0.8981, 0.1302, 0.6035], ["O", 0.3051, 0.0565, 0.155], ["O", 0.6854, 0.2787, 0.6252], ["O", 0.9716, 0.6832, 0.6622], ["O", 0.0104, 0.4924, 0.8219], ["O", 0.626, 0.7665, 0.0665], ["O", 0.1096, 0.8897, 0.0816], ["Mg", 0.4531, 0.1787, 0.7765], ["Mg", 0.64, 0.6391, 0.7711], ["O", 0.112, 0.2042, 0.2575], ["O", 0.1338, 0.003, 0.767], ["Y", 0.6714, 0.8702, 0.9087], ["O", 0.5637, 0.0179, 0.1473], ["Mg", 0.553, 0.6453, 0.4306], ["O", 0.895, 0.0566, 0.8376], ["Mg", 0.1343, 0.7273, 0.0446], ["Mg", 0.8854, 0.3903, 0.7558], ["Y", 0.1052, 0.4392, 0.9774], ["Mg", 0.9475, 0.2535, 0.2423], ["O", 0.826, 0.6234, 0.4534], ["O", 0.2479, 0.308, 0.0047], ["O", 0.0566, 0.7324, 0.8948], ["O", 0.716, 0.975, 0.5897], ["Mg", 0.5994, 0.6035, 0.1225], ["Y", 0.1676, 0.0964, 0.4163], ["O", 0.8674, 0.1258, 0.1341], ["Y", 0.0266, 0.9287, 0.9029], ["Y", 0.2795, 0.5231, 0.4596], ["O", 0.4617, 0.2433, 0.176]]}, "structure_after_r2scan": {"lattice_angstrom": [[11.505, 0.039, -0.212], [0.039, 11.395, -0.392], [-0.212, -0.392, 11.591]], "sites_fractional": [["Mg", 0.2732, 0.8865, 0.1853], ["O", 0.81, 0.2907, 0.86], ["O", 0.9468, 0.3776, 0.6011], ["Mg", 0.2052, 0.161, 0.8914], ["Y", 0.714, 0.09, 0.2361], ["O", 0.5949, 0.6439, 0.5986], ["O", 0.0928, 0.1073, 0.0003], ["Y", 0.5688, 0.8392, 0.2326], ["O", 0.3041, 0.7689, 0.7504], ["O", 0.645, 0.8086, 0.4154], ["O", 0.3476, 0.194, 0.3799], ["O", 0.5253, 0.5184, 0.8036], ["O", 0.854, 0.8228, 1.0], ["O", 0.898, 0.4019, 0.3437], ["Y", 0.7777, 0.7791, 0.5846], ["Mg", 0.4392, 0.0806, 0.2605], ["Y", 0.8943, 0.6574, 0.8432], ["O", 0.2427, 0.7627, 0.294], ["Mg", 0.3389, 0.8259, 0.4339], ["Y", 0.6807, 0.4251, 0.8928], ["O", 0.5858, 0.1366, 0.3679], ["Mg", 0.7555, 0.5006, 0.3508], ["Y", 0.9837, 0.5337, 0.2224], ["Y", 0.8065, 0.2799, 0.5071], ["Y", 0.9277, 0.9071, 0.1663], ["Y", 0.4934, 0.3164, 0.3531], ["O", 0.1623, 0.5141, 0.6011], ["Y", 0.411, 0.6889, 0.9198], ["O", 0.3616, 0.0873, 0.861], ["O", 0.7923, 0.5644, 0.9721], ["O", 0.205, 0.9205, 0.5027], ["O", 0.4972, 0.658, 0.2702], ["Mg", 0.3465, 0.2437, 0.5596], ["Mg", 0.011, 0.1157, 0.7257], ["O", 0.6532, 0.405, 0.4337], ["Y", 0.4936, 0.1237, 0.9998], ["O", 0.3244, 0.4369, 0.2808], ["O", 0.4392, 0.8742, 0.5759], ["O", 0.6301, 0.0484, 0.8829], ["Y", 0.3237, 0.6094, 0.19], ["Mg", 0.4458, 0.7333, 0.6549], ["O", 0.7403, 0.5886, 0.2151], ["Mg", 0.1203, 0.0599, 0.1538], ["Mg", 0.8532, 0.0186, 0.4932], ["Y", 0.9325, 0.2074, 0.9829], ["Y", 0.0789, 0.8049, 0.3908], ["O", 0.065, 0.2615, 0.826], ["Mg", 0.8016, 0.759, 0.3421], ["O", 0.7547, 0.9053, 0.2432], ["O", 0.4514, 0.5387, 0.0449], ["Y", 0.138, 0.3486, 0.6805], ["Y", 0.5484, 0.9978, 0.503], ["Mg", 0.787, 0.6911, 0.0908], ["O", 0.8467, 0.1436, 0.3749], ["Y", 0.9731, 0.544, 0.5228], ["O", 0.1321, 0.579, 0.1088], ["O", 0.3762, 0.6642, 0.491], ["O", 0.4176, 0.395, 0.5182], ["O", 0.7544, 0.5063, 0.7419], ["O", 0.9921, 0.3699, 0.0941], ["O", 0.5342, 0.7726, 0.8194], ["O", 0.2566, 0.5538, 0.8787], ["O", 0.9037, 0.8579, 0.4615], ["O", 0.3266, 0.3108, 0.7347], ["O", 0.4303, 0.1071, 0.6173], ["O", 0.4276, 0.928, 0.3321], ["O", 0.0891, 0.5906, 0.3825], ["O", 0.9341, 0.729, 0.2278], ["O", 0.3169, 0.7608, 0.0674], ["O", 0.7597, 0.7711, 0.7739], ["Y", 0.5825, 0.4438, 0.6151], ["O", 0.1745, 0.2063, 0.5586], ["Y", 0.3885, 0.4108, 0.8982], ["Y", 0.1539, 0.652, 0.7461], ["Y", 0.3033, 0.9618, 0.6867], ["O", 0.0679, 0.9684, 0.2962], ["O", 0.5352, 0.2827, 0.9006], ["Y", 0.7425, 0.1212, 0.7462], ["Y", 0.2697, 0.2685, 0.1842], ["O", 0.888, 0.1413, 0.616], ["O", 0.2882, 0.0592, 0.1744], ["O", 0.6673, 0.2724, 0.6439], ["O", 0.9676, 0.6861, 0.6585], ["O", 0.0185, 0.5005, 0.8149], ["O", 0.6153, 0.7443, 0.062], ["O", 0.1035, 0.8923, 0.0831], ["Mg", 0.4507, 0.1903, 0.7654], ["Mg", 0.6402, 0.6465, 0.7632], ["O", 0.1118, 0.2059, 0.2651], ["O", 0.1381, 0.0136, 0.7707], ["Y", 0.6737, 0.8691, 0.9211], ["O", 0.5585, 0.0068, 0.135], ["Mg", 0.5407, 0.6768, 0.4394], ["O", 0.9002, 0.0547, 0.8432], ["Mg", 0.1448, 0.7303, 0.0371], ["Mg", 0.8907, 0.3935, 0.7572], ["Y", 0.1104, 0.4401, 0.9677], ["Mg", 0.9474, 0.2437, 0.2675], ["O", 0.8162, 0.6287, 0.4529], ["O", 0.2578, 0.3135, 0.9984], ["O", 0.0656, 0.7429, 0.8886], ["O", 0.7167, 0.9783, 0.5961], ["Mg", 0.585, 0.5943, 0.1389], ["Y", 0.1864, 0.0927, 0.4048], ["O", 0.8744, 0.1207, 0.1381], ["Y", 0.0378, 0.936, 0.9031], ["Y", 0.273, 0.5169, 0.4541], ["O", 0.4655, 0.2362, 0.1717]]}, "run_times": ["r²SCAN and HSE06 on the channel's crystal in our DFT code (8 atoms): 8 s on 16 vCPUs (Intel Xeon).", "melt, quench and vibrations of the glass with PET-MAD, 6 runs (108 atoms): 1,832 to 1,926 s each on 4 vCPUs (AMD EPYC).", "r²SCAN relaxation of the glass in our DFT code, 6 runs (108 atoms): 109 to 269 s each on 16 vCPUs (AMD EPYC, Intel Xeon).", "levels of the glass in our DFT code, once with HSE06 and twice with dielectric-dependent PBE0, 6 runs (108 atoms): 342 to 834 s each on 16 vCPUs (AMD EPYC, Intel Xeon).", "melt and quench of the insulator on the channel with PET-MAD, 10 runs (279 atoms): 917 to 1,557 s each on 16 vCPUs (AMD EPYC, Intel Xeon).", "r²SCAN relaxation of the stack in our DFT code, 10 runs (375 atoms): 253 to 888 s each on 16 vCPUs (AMD EPYC, Intel Xeon)."]}